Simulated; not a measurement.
{"formula": "SrS", "space_group": "Fm-3m", "property": "refractive index and optical absorption", "method": {"name": "r²SCAN+rVV10 by independent particles, moved to HSE06's gap, without excitons, local fields, phonons or spin–orbit coupling", "program": "dft", "known_error": "In our tests on 54 crystals with direct gaps over 1.2 eV, it missed the refractive index measured below the gap by 3% on average, while Abbe numbers were about a quarter too high, and absorption near the edge was often only half the measured."}, "notes": ["The onsets share the error of HSE06's gap. In our tests on 150 semiconductors to which it gave 1 to 4 eV, HSE06 missed the measured gap by 0.3 eV on average, and was up to about 1 eV too narrow in ionic ones.", "The remaining notes are on the crystal's structure and ground state.", "The gap in r²SCAN+rVV10 is typically 20 to 30% too narrow, by our tests."], "values": {"refractive_index_at_long_wavelengths": 2.07, "electronic_permittivity": 4.29, "refractive_index_at_589_nm": 2.15, "abbe_number": 19, "onset_of_direct_absorption_at_1_per_μm_eV": 3.97, "onset_above_band_gap_eV": 0.52, "onset_of_direct_absorption_at_10_per_μm_eV": 4.1, "direct_absorption_at_589_nm_per_μm": 0, "efficiency_of_an_ideal_solar_cell_0.5_μm_thick_by_direct_absorption_percent": 0.0}, "measured": ["The measured refractive index is 2.107, for light of 589 nm, at room temperature (quoted by Wikipedia).", "An index that is measured with visible or near-infrared light lies above its long-wavelength limit, and the more so the nearer the light is to the gap.", "Measured: electronic permittivity 4.36 (rock-salt).", "Measured: electronic permittivity 4.4 (rock-salt).", "Measured: refractive index 2.11 (at 590 nm).", "Measured: refractive index 2.107 (at 589 nm, 298 K)."], "structure": {"cell": {"a": 6.017}, "sites": [["Sr", "4a", 0, 0, 0], ["S", "4b", 0.5, 0.5, 0.5]], "relaxed_in": "r²SCAN+rVV10", "starting_structure": "a measured one from the Crystallography Open Database"}, "ground_state": {"method": "r²SCAN+rVV10", "program": "dft", "energy_above_hull_meV_per_atom": 0, "magnetic_order": "none"}, "notes_on_the_results": {"notes": ["Every transition is moved up by 0.64 eV, which makes the least direct gap 3.97 eV, as in HSE06. The band gap in HSE06 is 3.44 eV, and without phonons nothing is absorbed between the two.", "The transition across r²SCAN+rVV10's least direct gap, at X, is allowed: its Kane energy 2|p|²/m is 3.9 eV, as a mean over polarisations. That is summed over the 2 transitions within about 0.03 eV of the lowest.", "Up to 11 eV, the mean ε₂, smoothed, has peaks of 6.5 at 7.4 eV, 6.9 at 8.2 eV and 6.0 at 8.9 eV."]}, "run_times": {"this_property": ["HSE06 single point (2 atoms, 6×6×6 k-mesh): 3 s on 16 vCPUs (Intel Xeon).", "r²SCAN+rVV10 single point with independent-particle optics, 2 runs (2 atoms, 7×7×7 k-mesh): 4 s (16 empty bands) and 8 s (1 k-point for the optics, 11 empty bands) on 4 vCPUs (Intel Xeon).", "Together these used 96 vCPU-seconds."]}}